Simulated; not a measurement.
{"formula": "TlCoNbSe3", "space_group": "P2_1/m", "property": "Bader charges", "method": {"name": "r²SCAN, with Bader's analysis of the density", "program": "our DFT code", "known_error": "In our tests on over 100 crystals, our DFT code's and VASP's mean charges of an element differed by 0.01 e in the median, and by about 0.3 e at most, in perchlorates, where our DFT code's match a calculation with all the electrons."}, "notes": ["Sites are numbered by element in the order of the structure's list, and are given only where an element's atoms differ by 0.05 e or more.", "A Bader charge is not an oxidation state: in a salt it's usually smaller, and in an alloy it also counts how the atoms share the space.", "Our own script averages the atoms' charges, and gives any maximum of the density on a bond between two like atoms of a non-metal or metalloid to those atoms.", "The values leave out spin–orbit coupling.", "The remaining notes are on the crystal's structure and ground state.", "r²SCAN's large moments can open a gap in a chalcogenide or pnictide of Fe, Co or Ni that is really a metal, as FeSe is, though a real gap may also be over twice as wide.", "r²SCAN can choose the wrong magnetic order, or give one to a crystal that really has none.", "r²SCAN puts the magnetic metals Cr, Fe and Co too low in energy beside many of their compounds, so this crystal's energy above the hull may be too high."], "caution": "The crystal's structure or ground state is in some doubt; see the notes after the results.", "structure": {"cell": {"a": 8.306, "b": 3.645, "c": 9.956, "beta": 112.2}, "sites": [["Tl", "2e", 0.0119, 0.25, 0.211], ["Co", "2e", 0.4756, 0.25, 0.8928], ["Nb", "2e", 0.531, 0.25, 0.3186], ["Se", "2e", 0.2414, 0.25, 0.6642], ["Se", "2e", 0.319, 0.25, 0.0567], ["Se", "2e", 0.669, 0.25, 0.6164]], "relaxed_in": "r²SCAN", "starting_structure": "a calculated one from the Alexandria database"}, "values": {"mean_charges_e": {"Tl": 0.59, "Co": 0.36, "Nb": 1.58, "Se": -0.85}, "charges_of_unlike_sites_e": {"Se1": -0.82, "Se2": -0.79, "Se3": -0.93}, "mean_basin_volumes_Å3": {"Tl": 30.1, "Co": 12.6, "Nb": 13.6, "Se": 27.7}}, "ground_state": {"method": "r²SCAN", "program": "our DFT code", "energy_above_hull_meV_per_atom": 20, "magnetic_order": "antiferromagnetic"}, "notes_on_the_results": {"notes": ["The remaining notes are on the crystal's structure and ground state.", "The ground state's band edges weren't searched for again with spin–orbit coupling, so its gap with that may be too wide."]}, "run_times": {"this_property": ["Our DFT code, r²SCAN single point with Bader charges (24 atoms, 160 k-points, spin-polarised): 3.8 min on 16 vCPUs (Intel Xeon)."]}}